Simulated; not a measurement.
{"formula": "LaY3O6", "space_group": "Ia-3", "property": "elastic stiffness", "method": {"name": "r²SCAN, from the stresses under strains of about 1% with the atoms relaxed, at 0 K", "program": "dft", "known_error": "In our tests of r²SCAN on semiconductors and insulators without moments, the bulk modulus was typically 6% from the measured one (167 crystals), and the shear modulus 4%, mostly too high (57)."}, "notes": ["The constants are the independent ones, in Voigt's notation.", "The first three moduli are a polycrystal's, as Hill's means of Reuss's and Voigt's bounds, and they give the sound speeds and the Debye temperature. The hydrostatic bulk modulus is a single crystal's, in the limit of zero pressure. The minimum conductivity is Cahill's estimate of what vibrations alone would carry in the same solid fully disordered, at high temperature, and isn't the crystal's.", "An elastically stable crystal can still have unstable vibrations.", "The remaining notes are on the crystal's structure and ground state.", "The gap in r²SCAN is typically 20 to 30% too narrow, by our tests."], "structure": {"cell": {"a": 10.801}, "sites": [["La", "8a", 0, 0, 0], ["Y", "24d", 0.2787, 0, 0.25], ["O", "48e", 0.1046, 0.1466, 0.6312]], "relaxed_in": "r²SCAN", "starting_structure": "an ordered model of a disordered alloy, made by putting other elements into a structure from the Materials Project or the Crystallography Open Database and relaxing it with the learned potential PET-OMat"}, "values": {"bulk_modulus_GPa": 143, "shear_modulus_GPa": 59.0, "young_modulus_GPa": 156, "poisson_ratio": 0.32, "elastically_stable": true, "elastic_constants_GPa": {"C11": 206, "C12": 111, "C44": 68.0}, "density_g_per_cm3": 5.29, "hydrostatic_bulk_modulus_GPa": 143, "bulk_modulus_bounds_GPa": [143, 143], "shear_modulus_bounds_GPa": [58.1, 59.9], "universal_anisotropy_index": 0.15, "bulk_over_shear_modulus": 2.42, "young_moduli_along_x_y_z_GPa": [129, 129, 129], "linear_compressibilities_along_x_y_z_per_TPa": [2.34, 2.34, 2.34], "longitudinal_sound_speed_km_per_s": 6.47, "transverse_sound_speed_km_per_s": 3.34, "mean_sound_speed_km_per_s": 3.74, "debye_temperature_K": 444, "minimum_lattice_thermal_conductivity_W_per_m_K": 1.2}, "ground_state": {"method": "r²SCAN", "program": "dft", "energy_above_hull_meV_per_atom": 26, "magnetic_order": "none"}, "run_times": {"this_property": ["r²SCAN relaxation in a fixed cell for the elastic constants, 3 runs (40 atoms, 3×3×3 k-mesh): from 11 s (2 steps) to 25 s (4 steps) on 16 vCPUs (AMD EPYC), summing to 59 s."]}}